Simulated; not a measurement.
{"material": "amorphous Sb₄₀As₁₄Se₄₆", "family": "selector and phase-change alloys", "design": {"base": "Se", "second": "As", "second_percent": 14, "third": "Sb", "third_percent": 40, "fourth": null, "fourth_percent": 0}, "nominal_atomic_percent": {"As": 14.0, "Sb": 40.0, "Se": 46.0}, "method": "One cell of this glass, which learned potentials quenched from the melt and DFT then relaxed. One cell's values scatter about the glass's. The melts were cooled under a load, which was chosen to bring six trial glasses near their measured densities. So fast a quench leaves more disorder than a real glass has, and the composition may really crystallise or unmix. VASP then calculated the cells in r²SCAN+rVV10 at one k-point, without spin. A cell counts as relaxed if no force is over 0.15 eV/Å. A learned potential proposes how the ions follow a strain or a field, and directions in which it slides are pinned. That can leave one cell's modulus a fifth too high. The moduli are Voigt's averages, an upper bound. Neighbours are counted within 0.4 Å of the sum of their covalent radii but not across four-membered rings, and their means are over the atoms. The mean bond length averages each kind of bond's median. The formation energy is from the elements' crystals and molecules, whose runs had their own cutoff and k-meshes, with no correction. The electrons' responses are plain r²SCAN's. The spectrum is of independent electrons on a finer mesh, with the empty bands raised by HSE06's shift. Tauc's line is fitted where α is 100,000 to 400,000 per cm. The index is at 1550 nm, from that spectrum alone. The index leaves out the defects' absorption, below the Tauc gap or under 0.25 eV in r²SCAN. A nearly gapless cell's index can be a fifth from the others'.", "check_against_measurements": {"summary": "Against measurements on chalcogenide films and glasses, this method's mean error, and its root-mean-square error in a change, were: density 3% low and 4% (32 cases, and 1 with no value); Young's modulus 14% low and 20% (32 cases); index 7% high and 11% (18 cases); dielectric constant κ 4% high and 24% (8 cases, and 2 with no value); Tauc gap 22% low and 29% (27 cases). Over amorphous materials of all sorts, they were 1% high and 2% for 50 bond lengths, and 1% high and 13% for 53 coordination numbers. Between like materials the Tauc gap did no better than predicting no change. There were too few cases to judge dielectric constant κ. No formation energy or thermal conductivity was compared.", "properties": {"density": {"bar": "met", "least_change_taken_as_resolved": "10%"}, "Young's modulus": {"bar": "missed, with an error in a change of 20%, against a bar of 13% and 44% for predicting no change", "least_change_taken_as_resolved": "22%"}, "refractive index": {"bar": "missed, with an error in a change of 11%, against a bar of 3.5% and 22% for predicting no change", "least_change_taken_as_resolved": "13%"}, "mean bond length": {"bar": "missed, with an error in a change of 2.7% among films, against a bar of 2% and 22% for predicting no change", "least_change_taken_as_resolved": "4%"}, "mean coordination number": {"bar": "missed, with an error in a change of 13% (15% among films), against a bar of 10% and 69% for predicting no change", "least_change_taken_as_resolved": "17%"}}, "failed": {"Tauc gap, between like materials": "an error in a change of 29%, against a bar of 9% and 24% for predicting no change"}}, "atoms_in_the_cell": {"As": 14, "Sb": 40, "Se": 46}, "density_g_per_cm3": 5.189, "youngs_modulus_gpa": 18.515, "mean_coordination": 2.66, "mean_bond_length_angstrom": 2.649, "formation_energy_ev_per_atom": -0.106, "refractive_index": 3.548, "tauc_gap_ev": 1.139, "bulk_modulus_gpa": 15.276, "shear_modulus_gpa": 7.132, "hse06_gap_between_levels_at_gamma_ev": 1.21, "failures": ["It gave no response to a field. The electrons didn't reach self-consistency."], "structure_from_the_learned_potential": {"cubic_cell_side_angstrom": 14.367, "positions_angstrom": {"As": [[4.53, 2.956, 1.348], [8.023, 3.443, 0.795], [12.894, 0.288, 11.89], [5.605, 10.473, 14.016], [5.342, 4.668, 12.449], [5.089, 12.789, 0.539], [6.6, 1.586, 1.613], [6.14, 4.834, 1.675], [3.943, 2.871, 13.315], [7.018, 14.198, 14.306], [8.833, 14.245, 11.142], [6.14, 12.734, 2.734], [10.123, 13.199, 13.968], [9.498, 7.182, 2.371]], "Sb": [[5.209, 6.655, 14.262], [8.366, 14.279, 8.524], [6.749, 3.698, 7.536], [7.5, 8.434, 10.551], [10.556, 2.091, 6.58], [7.753, 3.561, 12.494], [14.037, 11.036, 0.345], [3.081, 0.168, 11.258], [10.58, 10.848, 3.786], [4.185, 11.451, 4.093], [11.456, 12.454, 11.584], [8.754, 5.047, 3.818], [0.017, 2.601, 6.026], [4.67, 5.534, 9.934], [1.417, 4.168, 4.036], [0.537, 7.408, 1.728], [1.644, 6.28, 6.007], [5.366, 12.1, 8.706], [9.358, 0.219, 3.286], [2.078, 9.149, 8.084], [8.074, 11.257, 11.249], [0.724, 8.193, 12.112], [10.679, 1.773, 11.674], [11.549, 7.299, 4.208], [4.951, 9.233, 8.368], [10.676, 7.457, 13.082], [1.699, 4.317, 13.765], [1.255, 11.015, 10.176], [13.393, 4.756, 11.046], [11.799, 10.399, 7.294], [10.796, 6.488, 9.117], [13.563, 14.047, 2.922], [13.735, 0.807, 9.414], [3.305, 0.746, 4.081], [7.388, 10.395, 2.644], [2.529, 2.4, 7.598], [2.301, 0.046, 0.708], [0.344, 10.128, 4.617], [6.523, 1.001, 11.95], [5.394, 7.408, 4.452]], "Se": [[4.682, 8.29, 10.876], [13.522, 8.609, 6.504], [13.443, 11.775, 9.073], [4.212, 6.265, 6.448], [5.106, 2.711, 9.27], [11.683, 1.35, 3.793], [1.909, 12.44, 2.343], [7.972, 10.506, 14.364], [8.193, 11.503, 8.599], [2.603, 13.051, 9.118], [2.008, 11.113, 6.409], [8.918, 12.519, 4.86], [5.103, 9.335, 1.753], [10.338, 8.824, 9.969], [10.858, 14.123, 7.828], [12.68, 10.329, 12.612], [3.926, 2.925, 5.339], [13.41, 6.74, 9.379], [0.845, 0.302, 5.101], [5.582, 12.076, 11.313], [2.941, 5.783, 1.157], [7.163, 5.763, 9.104], [7.933, 7.124, 12.744], [8.979, 2.86, 8.632], [1.412, 2.082, 10.624], [5.985, 9.858, 5.401], [10.788, 5.17, 5.517], [9.866, 9.007, 5.555], [2.097, 8.215, 3.808], [11.628, 12.551, 1.339], [12.935, 9.271, 2.006], [1.872, 9.438, 14.064], [10.406, 1.218, 14.211], [4.499, 13.573, 5.736], [10.739, 5.265, 11.535], [0.077, 1.388, 1.212], [8.341, 1.668, 5.2], [1.66, 13.084, 12.891], [13.467, 6.727, 13.476], [12.488, 12.008, 5.272], [2.125, 5.893, 11.741], [10.566, 5.793, 0.73], [1.793, 4.769, 8.271], [13.626, 5.412, 2.925], [7.541, 6.501, 5.585], [12.51, 3.105, 9.118]]}}, "structure_relaxed_by_dft": {"cubic_cell_side_angstrom": 14.513, "positions_angstrom": {"As": [[4.734, 3.149, 1.454], [8.26, 3.329, 0.783], [13.044, 0.251, 12.007], [5.24, 10.75, 14.147], [5.547, 4.714, 12.598], [5.0, 13.097, 0.619], [6.715, 1.597, 1.66], [6.498, 4.901, 1.653], [4.079, 3.025, 13.558], [7.091, 14.312, 0.036], [8.947, 14.361, 11.295], [6.001, 12.921, 2.828], [10.149, 13.25, 13.998], [9.651, 7.186, 2.389]], "Sb": [[5.636, 6.714, 14.376], [8.414, 14.37, 8.686], [6.849, 3.663, 7.534], [7.706, 8.535, 10.565], [10.617, 2.058, 6.709], [7.907, 3.487, 12.651], [14.155, 11.12, 0.366], [3.08, 0.162, 11.453], [10.807, 10.988, 3.879], [3.969, 11.638, 4.017], [11.535, 12.577, 11.681], [8.928, 5.023, 3.832], [14.44, 2.708, 5.819], [4.677, 5.22, 9.989], [1.393, 4.308, 3.909], [0.563, 7.492, 1.724], [1.617, 6.354, 5.986], [5.5, 12.184, 8.826], [9.423, 0.205, 3.323], [2.029, 9.203, 8.492], [8.141, 11.269, 11.543], [0.61, 8.214, 12.303], [10.857, 1.751, 11.761], [11.712, 7.328, 4.231], [4.901, 9.304, 8.512], [10.914, 7.501, 13.206], [1.947, 4.627, 14.085], [1.118, 11.223, 10.403], [13.53, 4.688, 11.169], [11.899, 10.525, 7.419], [11.115, 6.716, 9.23], [13.544, 14.129, 2.813], [14.057, 0.862, 9.603], [3.274, 0.79, 4.121], [7.204, 10.52, 2.808], [2.298, 2.453, 7.506], [2.323, 0.121, 0.725], [0.37, 10.156, 4.876], [6.647, 0.956, 12.161], [5.465, 7.342, 4.359]], "Se": [[4.995, 8.393, 10.944], [13.664, 8.677, 6.72], [13.573, 11.987, 9.079], [4.195, 6.424, 6.406], [5.21, 2.659, 9.35], [11.761, 1.292, 3.812], [1.939, 12.62, 2.346], [7.615, 10.706, 14.179], [8.128, 11.673, 8.613], [2.527, 13.209, 9.366], [2.151, 10.986, 6.642], [8.96, 12.573, 4.807], [4.968, 9.555, 1.735], [10.737, 9.03, 10.123], [10.896, 14.253, 7.956], [12.814, 10.471, 12.741], [3.879, 2.943, 5.442], [13.721, 6.756, 9.604], [0.776, 0.376, 5.013], [5.662, 12.166, 11.421], [3.323, 6.118, 1.171], [6.954, 5.867, 8.912], [8.194, 7.23, 12.746], [9.112, 3.01, 8.683], [1.428, 2.135, 10.985], [6.066, 9.858, 5.173], [10.906, 5.225, 5.586], [10.046, 9.093, 5.57], [2.036, 8.282, 3.88], [11.604, 12.676, 1.327], [13.104, 9.281, 2.018], [1.762, 9.551, 14.265], [10.495, 1.146, 14.266], [4.221, 13.641, 5.809], [10.908, 5.35, 11.575], [14.461, 1.291, 1.117], [8.433, 1.657, 5.28], [1.757, 13.168, 13.123], [13.598, 6.68, 13.72], [12.624, 12.139, 5.417], [2.264, 6.126, 11.985], [10.548, 5.768, 0.645], [1.954, 4.855, 8.304], [13.73, 5.452, 2.875], [7.606, 6.444, 5.546], [12.824, 3.152, 9.131]]}}, "run_times": ["melt and quench on a learned NEP in LAMMPS, and an anneal on PET-MAD-S 1.6, 6 runs (100 atoms): 969 to 1,056 s each on 4 vCPUs (AMD EPYC).", "r²SCAN+rVV10 relaxation in VASP, 6 runs (100 atoms): 610 to 2,009 s each on 16 vCPUs (AMD EPYC, Intel Xeon).", "r²SCAN response to a field in VASP, 3 runs (100 atoms): 1,134 to 2,168 s each on 16 vCPUs (Intel Xeon).", "r²SCAN+rVV10 force constants in VASP, 3 runs (100 atoms): 511 to 629 s each on 16 vCPUs (AMD EPYC, Intel Xeon).", "r²SCAN+rVV10 elastic constants in VASP, 6 runs (100 atoms): 760 to 1,451 s each on 16 vCPUs (AMD EPYC, Intel Xeon).", "HSE06 levels in VASP, 4 runs (100 atoms): 166 to 225 s each on 16 vCPUs (AMD EPYC, Intel Xeon).", "r²SCAN optical spectrum in VASP, 4 runs (100 atoms): 588 to 802 s each on 16 vCPUs (AMD EPYC).", "r²SCAN response to a field in VASP, with no result: 8,220 s on 16 vCPUs (AMD EPYC)."]}